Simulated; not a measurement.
{"property": "XPS core-level shifts at a defect", "host": "4H-SiC", "formula": "SiC", "space_group": "P6_3mc", "defect": "B on a site of Si next to an interstitial O", "symbol": "B_Si–O_i(-1)", "charge": -1, "series": ["Core-level shifts of O in 4H-SiC", "Core-level shifts of B in 4H-SiC", "Core-level shifts of the host's atoms around a guest on a site of Si next to an interstitial O in 4H-SiC"], "method": "Every value is calculated by DFT, and not measured, in the plane-wave PAW program VASP 6.6.1. The cell has 160 sites, on a lattice from r²SCAN in our DFT code, with one mean-value k-point, a cutoff of 410 eV and the PAW files B_GW, C, O and Si_GW. The start is the lowest state of this charge in an earlier search of many sites, shapes and spins, in r²SCAN and HSE06. Its relaxation is in the meta-GGA r²SCAN, as a closed shell. That state's bonds, charges and core levels are used to choose at most three atoms, within 5.5 Å of the defect. On that structure, r²SCAN, the screened hybrid HSE06 and the GGA PBEsol give each one's binding energy as the difference of two total energies (ΔSCF), without and with a whole core hole. Its electron leaves the cell, the valence electrons relax, and the atoms and the other core electrons are held. The hole has no spin, and there is no spin–orbit coupling. Such an energy holds a constant of the PAW file, so only its shift is given, from a reference in the same supercell. Our own code aligns each cell with the perfect one by its far atoms' core levels, and takes out the potential of a charged defect's images, as Kumagai and Oba's point charges (Phys. Rev. B 89, 195205) in the crystal's calculated static permittivity. Bader charges are from critic2, with the smooth valence density summed in the whole density's basins, so they can differ from all-electron ones. The warm-ups start from neutral atoms' density, which in a charged cell draws a harmless warning from VASP's mixer (BRMIX).", "definitions": "A positive shift is to a higher binding energy. It's that between two peaks of one sample, with one Fermi level, in the limit of few defects. A defect that moves the Fermi level also moves all the peaks together, which isn't counted. A charged defect's own potential is counted, with no screening by free carriers or by a nearby defect of the other sign. The initial-state part is from the Kohn–Sham core level in the ground state, and the screening part is the rest, which is negative where the electrons screen the hole better than at the reference. The final state is the one that an SCF with a closed shell reached, and there are no satellites, widths or intensities. Few atoms lie beside a dilute defect, so a shift doesn't show that its peak could be seen. A small v is a vacancy.", "lab_check": "This method missed its lab check, whose mark was a mean miss of 25%. On 36 shifts of a host's atom with one or two known bonds changed, r²SCAN's mean miss was 0.63 eV, or 56% of the measured shifts' mean size (59% in HSE06 and 52% in PBEsol). Of the 34 that were measured at 0.3 eV or more, it gave 33 the right sign and 1 almost no shift, but it gave the smaller shift of Si–H in silicon the wrong sign. All are lines of O, C, Si, Ge or As, so no metal's line was checked, and none was measured at a lone defect in a bulk crystal. They are of the same bond at a surface, at an interface or in a film, where its strain, screening and charge differ. Our shift was too large in 13 of the 14 where our defect was charged (mostly O–H), and too small in 15 of the 22 where it was neutral. On 6 shifts between two forms of a guest, mostly in heavily doped or implanted samples, r²SCAN's mean miss was 2.55 eV (89%), with every sign right. Most of that miss is from two shifts in SiO₂ between forms of opposite charge, which it made about 2.5 times too large.", "known_error": "In our tests in r²SCAN, a cell about twice as large moved 35 shifts at 16 charged defects by a mean 0.02 eV (1.5% of their mean size) and at most 0.08, and 12 shifts at 6 neutral ones by a mean 0.04 eV (6%) and at most 0.15, at a deep defect in silicon. A cutoff of 600 eV with harder PAW files for the light elements moved 20 shifts by a mean 0.01 eV (0.7%). Like atoms' core levels in the perfect cells differ by up to 0.04 eV, and mostly by under 0.01, so a shift of under 0.1 eV means little. Searching 61 defects again, with three times the random moves, found a lower state at 7 of their 183 stable charges (4%).", "notes": ["In our test on one pair of gas molecules, the frozen core of this PAW file for B made the B 1s shift 7% larger than all-electron ΔSCF's in PySCF."], "lines": [{"line": "O 1s", "atom": "O1", "which": "the defect's own O", "neighbours_in_r²SCAN": "1 C at 1.42 Å and 1 B at 1.43 Å", "Bader_charge_in_r²SCAN_e": -1.41, "against": "the line of O_C(+2) in the same crystal", "shift_eV": {"r²SCAN": -3.06, "HSE06": -3.07, "PBEsol": -2.75}, "agreement_between_methods": "The three methods agree on the sign. They span 0.32 eV, or 11% of their mean size.", "parts_in_r²SCAN_eV": {"initial_state": -3.68, "screening": 0.62}, "alignment_and_images_included_in_r²SCAN_eV": -1.03, "reference_sites_in_r²SCAN": [{"neighbours": "4 Si at 2.00 to 2.02 Å", "Bader_charge_e": -1.66}]}, {"line": "B 1s", "atom": "B2", "which": "the defect's own B", "neighbours_in_r²SCAN": "1 O at 1.43 Å and 3 C at 1.73 to 1.75 Å", "Bader_charge_in_r²SCAN_e": 1.89, "against": "the line of B_Si(-1) in the same crystal", "shift_eV": {"r²SCAN": 0.28, "HSE06": 0.23, "PBEsol": 0.25}, "agreement_between_methods": "The three methods agree on the sign. They span 0.05 eV, or 20% of their mean size.", "parts_in_r²SCAN_eV": {"initial_state": -0.05, "screening": 0.33}, "alignment_and_images_included_in_r²SCAN_eV": 0.05, "reference_sites_in_r²SCAN": [{"neighbours": "4 C at 1.77 to 1.78 Å", "Bader_charge_e": 1.7}]}, {"line": "C 1s", "atom": "C3", "which": "the C whose bonds the defect changes most, or one of several such, which is on or near a site of its own, 1.4 Å from the nearest part of the defect", "neighbours_in_r²SCAN": "1 O at 1.42 Å and 3 Si at 1.85 to 1.86 Å", "Bader_charge_in_r²SCAN_e": -1.52, "against": "the line of C on the same kind of site in the perfect crystal", "shift_eV": {"r²SCAN": 0.55, "HSE06": 0.54, "PBEsol": 0.55}, "shift_from_the_mean_line_of_all_its_sites_eV": {"r²SCAN": 0.58, "HSE06": 0.57, "PBEsol": 0.57}, "agreement_between_methods": "The three methods agree on the sign. They span 0.01 eV, or 2% of their mean size.", "parts_in_r²SCAN_eV": {"initial_state": 0.38, "screening": 0.17}, "alignment_and_images_included_in_r²SCAN_eV": -0.36, "reference_sites_in_r²SCAN": [{"share": 0.5, "neighbours": "4 Si at 1.88 to 1.90 Å", "Bader_charge_e": -2.73, "shift_from_the_mean_eV": -0.03}, {"is_this_atom's": true, "share": 0.5, "neighbours": "4 Si at 1.89 Å", "Bader_charge_e": -2.73, "shift_from_the_mean_eV": 0.03}]}], "structure_in_r²SCAN": {"shape": "One O lies between the sites, with 1 C at 1.42 Å and 1 B at 1.43 Å. One B lies 0.39 Å from a 4-fold site of Si, with 1 O at 1.43 Å and 3 C at 1.73 to 1.75 Å. Those two atoms are 1.43 Å apart. The site of Si that holds B is of kind 2 of 2, which has 4 C at 1.89 to 1.90 Å in the perfect crystal.", "largest_force_eV_per_Å": 0.02, "triplet_above_the_closed_shell_at_this_structure_and_k_point_eV": 3.0, "nearest_and_most_shifted_atoms": {"columns": "atom, x, y and z (Å from the defect's middle), Bader charge (e), and initial-state shift (eV; B 1s, C 1s, O 1s and Si 2p) from its own site in the perfect crystal, or for one of the defect's own atoms from its reference", "rows": ["O1 0.619 0.357 0.014 -1.41 -3.68", "B2 -0.619 -0.357 -0.014 +1.89 -0.05", "C3 1.519 0.878 -0.955 -1.52 +0.38", "C4 -1.837 0.612 -0.766 -2.61 -0.63", "C5 -0.388 -1.896 -0.767 -2.61 -0.63", "C6 -0.531 -0.306 1.735 -2.56 -1.09", "Si7 1.108 0.641 2.141 +2.70 -0.19", "Si8 2.892 -0.157 -0.242 +2.75 -0.53", "Si9 1.308 2.584 -0.243 +2.75 -0.54", "C10 2.758 -0.182 1.648 -2.71 -0.38", "C11 1.219 2.482 1.649 -2.71 -0.37", "Si12 -3.412 -0.194 -0.190 +2.73 -0.52", "Si13 -1.873 -2.859 -0.191 +2.73 -0.53", "Si14 1.246 0.719 -2.773 +2.75 -0.50", "Si15 -1.926 0.669 2.346 +2.76 -0.71", "Si16 -0.383 -2.002 2.347 +2.76 -0.71"]}, "references": {"B_Si(-1)": "One B lies on a 4-fold site of Si, with 4 C at 1.77 to 1.78 Å. The site of Si that holds B is of kind 2 of 2, which has 4 C at 1.89 to 1.90 Å in the perfect crystal.", "O_C(+2)": "One O lies on a 4-fold site of C, with 4 Si at 2.00 to 2.02 Å. The site of C that holds O is of kind 1 of 2, which has 4 Si at 1.88 to 1.90 Å in the perfect crystal."}, "primitive_cell_Å": ["3.0779 0.0000 0.0000", "-1.5390 2.6655 0.0000", "0.0000 0.0000 10.0772"], "supercell_matrix": [[0, 4, 0], [2, -1, -1], [-5, -2, 0]], "nearest_image_Å": 12.3}, "run_times": ["r²SCAN relaxation in VASP, with core levels and a triplet's single point, 3 runs (160 to 161 atoms): 277 to 726 s each on 16 vCPUs (AMD EPYC, Intel Xeon).", "r²SCAN relaxation of the perfect cell in VASP, with core levels and Bader charges (160 atoms): 369 s on 16 vCPUs (AMD EPYC).", "r²SCAN single point in VASP, and its Bader charges in critic2, 4 runs (160 to 161 atoms): 228 to 310 s each on 16 vCPUs (AMD EPYC).", "r²SCAN single points without a core hole and with each, in VASP, from a semilocal warm-up, 4 runs (160 to 161 atoms): 382 to 752 s each on 16 vCPUs (AMD EPYC, Intel Xeon).", "HSE06 single point without a core hole, in VASP, from a semilocal warm-up, 4 runs (160 to 161 atoms): 400 to 713 s each on 16 vCPUs (AMD EPYC).", "HSE06 single point with a core hole, in VASP, from a semilocal warm-up, 7 runs (160 to 161 atoms): 542 to 846 s each on 16 vCPUs (AMD EPYC, Intel Xeon).", "PBEsol single points without a core hole and with each, in VASP, from a semilocal warm-up, 4 runs (160 to 161 atoms): 113 to 249 s each on 16 vCPUs (AMD EPYC).", "PBEsol single point without a core hole, in VASP, from a semilocal warm-up (160 atoms): 72 s on 16 vCPUs (AMD EPYC)."]}